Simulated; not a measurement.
{"material": "amorphous Zr₃₇Al₃₄Ta₂₉ oxide", "nominal_atomic_percent": {"Al": 11.43, "O": 66.39, "Ta": 9.75, "Zr": 12.44}, "how_its_cells_were_made": "The learned potential PET-MAD-S 1.6 cooled 6 melts of about 102 atoms (starting temperature 4100 to 4500 K) at 89 to 99 K/ps, with its pressure corrected to DFT's, to 45% of their starting temperature, and then to 300 K in a few ps. VASP, in r²SCAN+rVV10 without spin, then relaxed each glass's atoms and volume at 0 K. Springs kept the hot anions from pairing. So fast a quench leaves more disorder than a real glass has, and the composition may really crystallise or unmix.", "cell": "Number 4 of 6. One cell's values scatter about the glass's.", "atoms_in_the_cell": {"Al": 11, "O": 65, "Ta": 9, "Zr": 13}, "structure": {"method": "A learned potential's quench, last relaxed in r²SCAN+rVV10 by our DFT code.", "cubic_cell_side_angstrom": 10.833, "positions_angstrom": {"Al": [[5.65, 0.42, 10.42], [9.04, 6.05, 2.88], [6.9, 10.76, 2.56], [7.83, 2.11, 3.64], [3.56, 8.68, 1.95], [8.06, 7.66, 9.51], [6.47, 8.62, 1.07], [2.33, 3.29, 4.4], [1.0, 2.61, 7.12], [2.97, 5.63, 2.16], [0.35, 0.47, 0.4]], "O": [[9.67, 1.55, 10.75], [2.15, 0.51, 10.72], [0.94, 0.91, 6.5], [4.41, 10.17, 9.91], [7.67, 8.82, 2.36], [1.77, 5.63, 0.9], [7.99, 0.42, 6.79], [7.54, 3.69, 4.38], [3.65, 10.46, 2.24], [1.36, 2.72, 8.87], [6.66, 7.03, 5.85], [1.85, 7.69, 5.77], [2.61, 2.98, 6.18], [0.46, 9.85, 10.12], [2.79, 8.46, 0.38], [10.38, 7.04, 7.37], [4.95, 5.62, 4.35], [8.53, 0.33, 3.04], [2.53, 4.95, 3.76], [2.86, 4.91, 8.77], [1.05, 1.74, 1.68], [4.65, 2.11, 8.2], [4.54, 5.08, 1.53], [5.71, 4.69, 6.8], [5.22, 8.1, 2.15], [7.04, 3.52, 0.93], [0.49, 4.42, 6.7], [4.43, 8.09, 4.92], [8.5, 8.73, 8.16], [9.04, 5.31, 1.25], [10.68, 10.39, 1.86], [6.82, 0.82, 9.18], [5.4, 2.22, 5.66], [6.47, 10.4, 0.88], [6.27, 1.52, 3.09], [8.49, 3.57, 9.6], [7.41, 6.25, 3.52], [6.04, 10.04, 3.93], [9.12, 2.68, 2.43], [10.81, 3.98, 0.25], [8.57, 8.44, 4.82], [2.85, 7.29, 2.88], [0.64, 2.8, 4.34], [2.88, 10.69, 4.79], [0.6, 5.65, 9.42], [5.54, 4.37, 9.55], [7.85, 6.34, 8.44], [2.72, 10.19, 7.9], [4.96, 1.79, 0.49], [10.58, 10.5, 4.5], [10.65, 9.42, 6.67], [9.98, 5.25, 4.07], [9.97, 2.32, 7.2], [3.37, 2.23, 3.42], [10.1, 7.38, 2.27], [9.2, 1.85, 4.87], [3.13, 5.62, 6.41], [3.1, 3.33, 0.32], [7.42, 2.71, 7.45], [6.76, 7.74, 10.53], [9.74, 7.7, 10.12], [5.23, 10.63, 6.35], [1.48, 8.13, 8.64], [9.95, 0.06, 8.39], [8.33, 5.16, 6.33]], "Ta": [[9.02, 3.37, 0.64], [1.7, 4.07, 10.09], [6.02, 1.22, 7.18], [2.6, 9.7, 9.77], [9.85, 0.42, 6.29], [10.5, 8.93, 8.61], [3.22, 6.72, 4.81], [5.23, 3.75, 0.44], [6.59, 5.18, 5.06]], "Zr": [[10.58, 1.31, 3.2], [9.76, 3.88, 5.41], [3.09, 1.41, 1.54], [10.73, 6.26, 0.45], [8.57, 7.36, 6.59], [1.38, 6.19, 7.53], [3.98, 3.83, 7.41], [4.66, 0.66, 4.48], [1.89, 9.83, 6.19], [9.54, 9.21, 3.11], [6.35, 8.07, 4.06], [8.7, 1.6, 8.77], [7.19, 4.52, 8.26]]}}, "density": {"method": "The volume that VASP's r²SCAN+rVV10 gave after the learned potential's quench.", "known_error": "It was 4% from the measured density (root mean square) in 45 oxide glasses and dense films.", "g_per_cm3": 5.42}, "thermal_conductivity": {"method": "Calculated by the harmonic theory of Allen and Feldman, in r²SCAN+rVV10 without spin, by our plane-wave PAW DFT code. That relaxed the cell's atoms again at its volume, to 0.003 eV/Å, and found its force constants by perturbation theory, at 500 eV and Γ. They were interpolated to 4×4×4 wavevectors, with the long-ranged forces of the Born charges. A mode's diffusivity sums its couplings to the others by the heat flux, and we gave that sum's delta function a Gaussian's standard deviation of 1.3 meV, which is four spacings of the lower half of the modes. The modes have Bose–Einstein statistics, and the structure is frozen at every temperature. Anharmonicity, the long free paths of sound waves, any electrons' heat and a film's interfaces are left out.", "known_error": "It usually reads low, and it failed its check on films. For about 55 bulk oxide glasses at room temperature, it gave a median 0.8 of the measured value, and 0.65 to 1.1 for eight in ten. About a quarter of those were measured as diffusivities, which we multiplied by our own heat capacities. For 19 oxide and nitride films the median was 0.8 too, but that range was 0.5 to 1.6, and it predicted the changes between one laboratory's films no better than assuming none. In–Zn and In–Ga–Zn oxides read 0.45 to 0.75, and no oxide of Hf or Zr could be checked. Other temperatures are nearly unchecked, and the cold values can be much lower still, as Si₃N₄'s was at 100 K.", "cautions": ["Some of these results are doubtful; see the notes after them."], "at_300_k_w_per_m_k": 0.819, "along_x_y_and_z_at_300_k_w_per_m_k": [0.819, 0.802, 0.835], "by_temperature_w_per_m_k": {"100 K": 0.372, "150 K": 0.535, "200 K": 0.659, "250 K": 0.751, "300 K": 0.819, "400 K": 0.907, "500 K": 0.958, "600 K": 0.99}, "notes_on_the_results": {"cautions": ["In this cell, some interpolated modes away from Γ are imaginary, and are left out."]}}, "dielectric_response": {"method": "Perturbation theory in r²SCAN+rVV10 by our DFT code, on a shifted 2×2×2 mesh, with the ions' part from the harmonic modes at Γ. One soft mode can dominate that part in a cell.", "known_error": "These weren't themselves checked against measurements. In 356 oxide cells both constants were a median 2% above those of a method in VASP, whose static constant erred by about 25% against measured oxides. That one was 1.6 to 1.8 times too high for five of nine films with much La or Zr, and only 0.4 to 0.6 of the four highest measured constants, those of Nb₂O₅, SrTa₂O₆, LaLuO₃ and a bismuth borate.", "electronic_dielectric_constant": 3.86, "static_dielectric_constant": 18.4, "mean_born_charges_e": {"Al": 3.02, "O": -2.29, "Ta": 5.63, "Zr": 5.0}}, "run_times": ["r²SCAN+rVV10 relaxation, perturbation theory with a field and Allen–Feldman sums in our DFT code (98 atoms): 510 s on 16 vCPUs (AMD EPYC)."]}